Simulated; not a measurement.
{"series": "Ions by the loss of X from TiMeX, in the gas", "what_changes": "the ligand X", "about": "These values are gathered from the members' own records, and the series may have further members that aren't given here. A pair of members is compared in the methods that have both. The methods disagree on it if two put it in opposite orders, each by more than any stated margin, and it's otherwise too close to tell if one is within that margin. Signs are counted likewise. A percentage is null where the mean size is within the margin. Agreement between methods doesn't show that they're right.", "quantities": [{"quantity": "the threshold at 0 K of dissociative attachment, with the electron on what is lost, in eV", "methods_and_checks": ["A threshold is the least energy that an electron has to bring for the parts at rest, with no barrier or resonance calculated, and a negative one means that the step gives out energy. Single points in PySCF, in a triple-zeta basis with diffuse functions (quadruple zeta for CCSD(T)), on ωB97X-D3(BJ) structures, with a shared spin–orbit shift and, unless the value is vertical, zero-point energy. A member may never have been made. Each ion has the lowest form that any start reached. Other isomers weren't searched for, and may lie lower. Thresholds of attachment aren't checked against measurements."], "members": [{"member": "e⁻ + TiCpMe → TiMe + Cp⁻ (X = Cp)", "ωB97M-V": 2.54, "PBE0-D3(BJ)": 2.48, "r²SCAN-D4": 2.41, "B2GP-PLYP-D3(BJ)": 2.61, "CCSD(T)": 2.84}, {"member": "e⁻ + TiMe2 → TiMe + CH3⁻ (X = Me)", "ωB97M-V": 2.66, "PBE0-D3(BJ)": 2.67, "r²SCAN-D4": 2.67, "B2GP-PLYP-D3(BJ)": 2.71, "CCSD(T)": 2.75}, {"member": "e⁻ + TiMeF → TiMe + F⁻ (X = F)", "ωB97M-V": 3.06, "PBE0-D3(BJ)": 3.01, "r²SCAN-D4": 3.11, "B2GP-PLYP-D3(BJ)": 3.06, "CCSD(T)": 3.21}, {"member": "e⁻ + TiMeCl → TiMe + Cl⁻ (X = Cl)", "ωB97M-V": 1.39, "PBE0-D3(BJ)": 1.35, "r²SCAN-D4": 1.37, "B2GP-PLYP-D3(BJ)": 1.47, "CCSD(T)": 1.55}], "agreement": {"margin": 0.05, "all methods": {"on_each_member's_sign": {"agree": 4, "disagree": 0}, "on_each_pair's_order": {"agree": 5, "disagree": 1}}, "PBE0-D3(BJ) against ωB97M-V": {"on_each_member's_sign": {"agree": 4, "disagree": 0}, "on_each_pair's_order": {"agree": 6, "disagree": 0}, "mean_difference": -0.035, "mean_absolute_difference_as_percent_of_the_mean_size": 1.7, "mean_absolute_difference_in_changes_between_members_as_percent_of_their_mean_size": 4.3}, "r²SCAN-D4 against ωB97M-V": {"on_each_member's_sign": {"agree": 4, "disagree": 0}, "on_each_pair's_order": {"agree": 6, "disagree": 0}, "mean_difference": -0.0225, "mean_absolute_difference_as_percent_of_the_mean_size": 2.2, "mean_absolute_difference_in_changes_between_members_as_percent_of_their_mean_size": 11.1}, "B2GP-PLYP-D3(BJ) against ωB97M-V": {"on_each_member's_sign": {"agree": 4, "disagree": 0}, "on_each_pair's_order": {"agree": 6, "disagree": 0}, "mean_difference": 0.05, "mean_absolute_difference_as_percent_of_the_mean_size": 2.1, "mean_absolute_difference_in_changes_between_members_as_percent_of_their_mean_size": 5.1}, "CCSD(T) against ωB97M-V": {"on_each_member's_sign": {"agree": 4, "disagree": 0}, "on_each_pair's_order": {"agree": 5, "disagree": 1}, "mean_difference": 0.175, "mean_absolute_difference_as_percent_of_the_mean_size": 7.3, "mean_absolute_difference_in_changes_between_members_as_percent_of_their_mean_size": 12.5}}}, {"quantity": "the threshold at 0 K of dissociative ionisation, in eV", "methods_and_checks": ["A threshold is the least energy that an electron has to bring for the parts at rest, with no barrier or resonance calculated, and a negative one means that the step gives out energy. Single points in PySCF, in a triple-zeta basis with diffuse functions (quadruple zeta for CCSD(T)), on ωB97X-D3(BJ) structures, with a shared spin–orbit shift and, unless the value is vertical, zero-point energy. A member may never have been made. Each ion has the lowest form that any start reached. Other isomers weren't searched for, and may lie lower. The check that follows covers only the members that are marked as within it. On 16 measured thresholds of dissociative ionisation (of halomethanes, three hydrides and three carbonyls), ωB97M-V is off by a mean of 0.25 eV (2.1%), which passes the limit of 3% that was set beforehand, as do its trends."], "members": [{"member": "e⁻ + TiCpMe → TiMe⁺ + Cp + 2 e⁻ (X = Cp)", "note": "ωB97M-V is 0.45 eV from CCSD(T) for this value, so the main value is unsure.", "ωB97M-V": 10.59, "PBE0-D3(BJ)": 10.65, "r²SCAN-D4": 10.69, "B2GP-PLYP-D3(BJ)": 10.76, "CCSD(T)": 11.04}, {"member": "e⁻ + TiMe2 → TiMe⁺ + CH3 + 2 e⁻ (X = Me)", "ωB97M-V": 8.98, "PBE0-D3(BJ)": 9.05, "r²SCAN-D4": 9.13, "B2GP-PLYP-D3(BJ)": 8.97, "CCSD(T)": 9.19}, {"member": "e⁻ + TiMeF → TiMe⁺ + F + 2 e⁻ (X = F)", "ωB97M-V": 12.65, "PBE0-D3(BJ)": 12.67, "r²SCAN-D4": 12.99, "B2GP-PLYP-D3(BJ)": 12.73, "CCSD(T)": 12.94}, {"member": "e⁻ + TiMeCl → TiMe⁺ + Cl + 2 e⁻ (X = Cl)", "ωB97M-V": 11.24, "PBE0-D3(BJ)": 11.31, "r²SCAN-D4": 11.52, "B2GP-PLYP-D3(BJ)": 11.29, "CCSD(T)": 11.46}], "agreement": {"margin": 0.05, "all methods": {"on_each_member's_sign": {"agree": 4, "disagree": 0}, "on_each_pair's_order": {"agree": 6, "disagree": 0}}, "PBE0-D3(BJ) against ωB97M-V": {"on_each_member's_sign": {"agree": 4, "disagree": 0}, "on_each_pair's_order": {"agree": 6, "disagree": 0}, "mean_difference": 0.055, "mean_absolute_difference_as_percent_of_the_mean_size": 0.5, "mean_absolute_difference_in_changes_between_members_as_percent_of_their_mean_size": 1.4}, "r²SCAN-D4 against ωB97M-V": {"on_each_member's_sign": {"agree": 4, "disagree": 0}, "on_each_pair's_order": {"agree": 6, "disagree": 0}, "mean_difference": 0.217, "mean_absolute_difference_as_percent_of_the_mean_size": 2.0, "mean_absolute_difference_in_changes_between_members_as_percent_of_their_mean_size": 7.3}, "B2GP-PLYP-D3(BJ) against ωB97M-V": {"on_each_member's_sign": {"agree": 4, "disagree": 0}, "on_each_pair's_order": {"agree": 6, "disagree": 0}, "mean_difference": 0.0725, "mean_absolute_difference_as_percent_of_the_mean_size": 0.7, "mean_absolute_difference_in_changes_between_members_as_percent_of_their_mean_size": 4.9}, "CCSD(T) against ωB97M-V": {"on_each_member's_sign": {"agree": 4, "disagree": 0}, "on_each_pair's_order": {"agree": 6, "disagree": 0}, "mean_difference": 0.292, "mean_absolute_difference_as_percent_of_the_mean_size": 2.7, "mean_absolute_difference_in_changes_between_members_as_percent_of_their_mean_size": 6.8}}}, {"quantity": "the threshold at 0 K of dissociative attachment, with the electron on what remains, in eV", "methods_and_checks": ["A threshold is the least energy that an electron has to bring for the parts at rest, with no barrier or resonance calculated, and a negative one means that the step gives out energy. Single points in PySCF, in a triple-zeta basis with diffuse functions (quadruple zeta for CCSD(T)), on ωB97X-D3(BJ) structures, with a shared spin–orbit shift and, unless the value is vertical, zero-point energy. A member may never have been made. Each ion has the lowest form that any start reached. Other isomers weren't searched for, and may lie lower. Thresholds of attachment aren't checked against measurements."], "members": [{"member": "e⁻ + TiCpMe → TiMe⁻ + Cp (X = Cp)", "ωB97M-V": 3.58, "PBE0-D3(BJ)": 3.62, "r²SCAN-D4": 3.56, "B2GP-PLYP-D3(BJ)": 3.75, "CCSD(T)": 3.76}, {"member": "e⁻ + TiMe2 → TiMe⁻ + CH3 (X = Me)", "ωB97M-V": 1.97, "PBE0-D3(BJ)": 2.01, "r²SCAN-D4": 2.0, "B2GP-PLYP-D3(BJ)": 1.96, "CCSD(T)": 1.91}, {"member": "e⁻ + TiMeF → TiMe⁻ + F (X = F)", "ωB97M-V": 5.65, "PBE0-D3(BJ)": 5.64, "r²SCAN-D4": 5.86, "B2GP-PLYP-D3(BJ)": 5.72, "CCSD(T)": 5.66}, {"member": "e⁻ + TiMeCl → TiMe⁻ + Cl (X = Cl)", "ωB97M-V": 4.23, "PBE0-D3(BJ)": 4.28, "r²SCAN-D4": 4.39, "B2GP-PLYP-D3(BJ)": 4.28, "CCSD(T)": 4.18}], "agreement": {"margin": 0.05, "all methods": {"on_each_member's_sign": {"agree": 4, "disagree": 0}, "on_each_pair's_order": {"agree": 6, "disagree": 0}}, "PBE0-D3(BJ) against ωB97M-V": {"on_each_member's_sign": {"agree": 4, "disagree": 0}, "on_each_pair's_order": {"agree": 6, "disagree": 0}, "mean_difference": 0.03, "mean_absolute_difference_as_percent_of_the_mean_size": 0.9, "mean_absolute_difference_in_changes_between_members_as_percent_of_their_mean_size": 1.5}, "r²SCAN-D4 against ωB97M-V": {"on_each_member's_sign": {"agree": 4, "disagree": 0}, "on_each_pair's_order": {"agree": 6, "disagree": 0}, "mean_difference": 0.095, "mean_absolute_difference_as_percent_of_the_mean_size": 2.7, "mean_absolute_difference_in_changes_between_members_as_percent_of_their_mean_size": 7.0}, "B2GP-PLYP-D3(BJ) against ωB97M-V": {"on_each_member's_sign": {"agree": 4, "disagree": 0}, "on_each_pair's_order": {"agree": 6, "disagree": 0}, "mean_difference": 0.07, "mean_absolute_difference_as_percent_of_the_mean_size": 1.9, "mean_absolute_difference_in_changes_between_members_as_percent_of_their_mean_size": 4.8}, "CCSD(T) against ωB97M-V": {"on_each_member's_sign": {"agree": 4, "disagree": 0}, "on_each_pair's_order": {"agree": 6, "disagree": 0}, "mean_difference": 0.02, "mean_absolute_difference_as_percent_of_the_mean_size": 1.9, "mean_absolute_difference_in_changes_between_members_as_percent_of_their_mean_size": 6.7}}}]}